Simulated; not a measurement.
{"formula": "Re3Te8Cl3", "space_group": "P2_12_12", "property": "orbital make-up of the electronic states", "method": {"name": "r²SCAN+rVV10, with Löwdin's projections of the states", "program": "our DFT code", "known_error": "In our tests on 61 crystals, our DFT code and VASP agreed within 0.05 eV on a centre and 1 point on a share nine times in ten, but another choice of orbitals often changes a share by 10 to 60% of itself, and typically moves a centre by 0.1 eV, or by 0.3 for an early metal's d and 0.7 for a metal's p."}, "notes": ["Our DFT code projects the states on free atoms' orbitals, made orthogonal by Löwdin's method, and our own script averages over energy, so counts and shares are approximate.", "A shell's centre is the mean energy of the middle 80% of its filled states, over all its element's atoms, and its marks are the means around their 10% and 90% points. Its count includes its share of the bonds, so a formally empty shell has one too.", "Energies are from the valence-band top, and states are counted down to −12 eV, or −17 for Te 5s, Te 5p and Cl 3p. A shell may have gaps between its marks, so its centre is a mean and needn't be a level. Weight in a distant band can pull a mark far out, and the centre too.", "The shares of the highest filled and the lowest empty state are means over any states that are degenerate with them. Those within 0.3 eV can differ, since a flatter band nearby can outweigh that state.", "The rest of the states lies in shells that aren't named, such as most elements' outer s, or in no orbital, as between the atoms. Most metals' empty p shells aren't projected on, so their neighbours' counts and shares take in part of that weight.", "These states are calculated without spin–orbit coupling, which would split Re 5d and Te 5p.", "The remaining notes are on the crystal's structure and ground state.", "Without spin–orbit coupling, a narrow gap in r²SCAN+rVV10 of a compound of Sb, Te, Hg or Tl can be too wide as well as too narrow."], "structure": {"cell": {"a": 8.543, "b": 18.236, "c": 10.721}, "sites": [["Re", "4c", 0.0482, 0.1015, 0.3081], ["Re", "4c", 0.153, 0.9839, 0.1832], ["Re", "4c", 0.1536, 0.9837, 0.4327], ["Te", "4c", 0.0484, 0.1047, 0.0573], ["Te", "4c", 0.0494, 0.1034, 0.5597], ["Te", "4c", 0.1236, 0.2462, 0.3204], ["Te", "4c", 0.125, 0.4444, 0.9848], ["Te", "4c", 0.126, 0.4449, 0.3967], ["Te", "4c", 0.1471, 0.571, 0.6927], ["Te", "4c", 0.2303, 0.0069, 0.8093], ["Te", "4c", 0.2462, 0.3625, 0.6925], ["Cl", "4c", 0.06, 0.7025, 0.174], ["Cl", "4c", 0.104, 0.7187, 0.4966], ["Cl", "4c", 0.1715, 0.7545, 0.8415]], "relaxed_in": "r²SCAN+rVV10", "starting_structure": "a calculated one from the Materials Project"}, "values": {"filled_shells": {"Re 5d": {"electrons_per_atom": 6.0, "centre_eV": -2.85, "lower_mark_eV": -6.0, "upper_mark_eV": -0.8}, "Te 5s": {"electrons_per_atom": 1.9, "centre_eV": -11.1, "lower_mark_eV": -13.0, "upper_mark_eV": -5.8}, "Te 5p": {"electrons_per_atom": 3.9, "centre_eV": -2.99, "lower_mark_eV": -6.0, "upper_mark_eV": -0.7}, "Cl 3p": {"electrons_per_atom": 5.5, "centre_eV": -2.88, "lower_mark_eV": -5.2, "upper_mark_eV": -1.5}}, "shares_within_0.3_eV_of_the_valence_band_top_percent": {"Re 5d": 55, "Te 5p": 38, "Cl 3p": 3, "Te 5s": 1, "the rest": 3}, "shares_within_0.3_eV_of_the_conduction_band_bottom_percent": {"Te 5p": 75, "Re 5d": 17, "Te 5s": 2, "Cl 3p": 1, "the rest": 5}, "shares_of_the_highest_filled_state_percent": {"Re 5d": 51, "Te 5p": 37, "Cl 3p": 6, "Te 5s": 2, "the rest": 3}, "shares_of_the_lowest_empty_state_percent": {"Te 5p": 75, "Re 5d": 19, "Te 5s": 1, "the rest": 4}}, "ground_state": {"method": "r²SCAN+rVV10", "program": "our DFT code", "energy_above_hull_meV_per_atom": 0, "magnetic_order": "none"}, "run_times": {"this_property": ["Our DFT code, r²SCAN+rVV10 single point with density of states (56 atoms, 36 k-points, 126-point k-mesh for the density of states): 51 min on 16 vCPUs (Intel Xeon)."]}}